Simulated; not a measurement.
{"series": "The Au–La system: Hall coefficients", "what_changes": "the structure, and the share of La where the formulas differ", "about": "These values are gathered from the members' own records, and the series may have further members that aren't given here. A pair of members is compared in the methods that have both. The methods disagree on it if two put it in opposite orders, each by more than any stated margin, and it's otherwise too close to tell if one is within that margin. Signs are counted likewise. A percentage is null where the mean size is within the margin. Agreement between methods doesn't show that they're right.", "quantities": [{"quantity": "the mean weak-field Hall coefficient at 295 K, for equal mean free paths, in 1e-10 m³/C", "methods_and_checks": ["Plane-wave PAW DFT, on perfect crystals at zero pressure, some of which may really be disordered, or stable only at another pressure or temperature. The main method is r²SCAN. Every method takes the main one's 0 K lattice. The transport is semiclassical, and the scattering isn't calculated: all states are assumed to have equal paths. The mean is a third of the Hall tensor's trace, and is negative for electrons. Our Hall coefficients missed their lab check, which was fixed beforehand for equal paths. In 15 nonmagnetic compounds at room temperature, two of them silicides and none an aluminide, the main method's differed from the measured ones by a median 59%, with one sign wrong, and 5 of 14 elements' signs were wrong too. For equal times the compounds' differed by 57%, with no sign wrong. With the phonons' own scattering they differed by 39%, with no sign wrong, in the 14 that gave a value. Most of the measurements are of films or were read off figures, and three doubtful ones were left out. Other studies of three of our worst misses, which we looked for only afterwards, differ from those used by up to tenfold and lie nearer to ours, so these figures may overstate our errors up to twofold."], "members": [{"member": "LaAu2 (P6/mmm)", "note": "Its lattice has imaginary harmonic phonons at 295 K in PBEsol, of up to 3.2i meV. Whether the real crystal keeps this structure wasn't calculated. In PBEsol the program warned that its phonons hadn't converged with their meshes. In r²SCAN its bands' parts of the mean Hall coefficient for equal paths nearly cancel, so unequal scattering could change even its sign.", "r²SCAN": 0.876, "PBEsol": 0.858, "LAK": 0.754, "HSE06": 0.745, "r²SCAN with spin–orbit coupling": 1.35}, {"member": "LaAu (Cmcm)", "note": "In HSE06 the program warned of a possible lower state, with a gap or unpaired spins, though true metals can get that warning too. None was searched for. The mean Hall coefficient's sign depends on the scattering: r²SCAN's for equal paths is the opposite of that for equal times and the phonons' own scattering in r²SCAN, PBEsol and RPBE, and so may be wrong. In r²SCAN its bands' parts of the mean Hall coefficient for equal paths nearly cancel, so unequal scattering could change even its sign.", "r²SCAN": 0.927, "PBEsol": 0.501, "LAK": 1.1, "HSE06": -0.343, "r²SCAN with spin–orbit coupling": 0.197}, {"member": "LaAu (Pnma)", "note": "In HSE06 the program warned of a possible lower state, with a gap or unpaired spins, though true metals can get that warning too. None was searched for. For a field along at least one axis, the Hall coefficient's sign depends on the scattering. In r²SCAN its bands' parts of the mean Hall coefficient for equal paths nearly cancel, so unequal scattering could change even its sign.", "r²SCAN": -0.384, "PBEsol": -2.05, "LAK": -2.32, "HSE06": -4.44, "r²SCAN with spin–orbit coupling": 1.54}, {"member": "La2Au (Pnma)", "note": "In HSE06 the program warned of a possible lower state, with a gap or unpaired spins, though true metals can get that warning too. None was searched for. For a field along at least one axis, the Hall coefficient's sign depends on the scattering. In r²SCAN its ρλ differs 2.2-fold between directions, so a polycrystal's Hall coefficient can lie far from this mean.", "r²SCAN": 2.26, "PBEsol": 2.17, "LAK": 2.4, "HSE06": 2.87, "r²SCAN with spin–orbit coupling": 3.4}], "agreement": {"margin": 0.05, "all methods": {"on_each_member's_sign": {"agree": 2, "disagree": 2}, "on_each_pair's_order": {"agree": 3, "disagree": 3}}, "PBEsol against r²SCAN": {"on_each_member's_sign": {"agree": 4, "disagree": 0}, "on_each_pair's_order": {"agree": 5, "disagree": 1}, "mean_difference": -0.55, "mean_absolute_difference_as_percent_of_the_mean_size": 49.5, "mean_absolute_difference_in_changes_between_members_as_percent_of_their_mean_size": 66.1}, "LAK against r²SCAN": {"on_each_member's_sign": {"agree": 4, "disagree": 0}, "on_each_pair's_order": {"agree": 6, "disagree": 0}, "mean_difference": -0.436, "mean_absolute_difference_as_percent_of_the_mean_size": 53.3, "mean_absolute_difference_in_changes_between_members_as_percent_of_their_mean_size": 82.5}, "HSE06 against r²SCAN": {"on_each_member's_sign": {"agree": 3, "disagree": 1}, "on_each_pair's_order": {"agree": 5, "disagree": 1}, "mean_difference": -1.21, "mean_absolute_difference_as_percent_of_the_mean_size": 136.4, "mean_absolute_difference_in_changes_between_members_as_percent_of_their_mean_size": 189.6}, "r²SCAN with spin–orbit coupling against r²SCAN": {"on_each_member's_sign": {"agree": 3, "disagree": 1}, "on_each_pair's_order": {"agree": 3, "disagree": 3}, "mean_difference": 0.702, "mean_absolute_difference_as_percent_of_the_mean_size": 96.0, "mean_absolute_difference_in_changes_between_members_as_percent_of_their_mean_size": 108.1}}}, {"quantity": "the mean weak-field Hall coefficient at 295 K, for equal relaxation times, in 1e-10 m³/C", "methods_and_checks": ["Plane-wave PAW DFT, on perfect crystals at zero pressure, some of which may really be disordered, or stable only at another pressure or temperature. The main method is r²SCAN. Every method takes the main one's 0 K lattice. The transport is semiclassical, and the scattering isn't calculated: all states are assumed to have equal times. The mean is a third of the Hall tensor's trace, and is negative for electrons. Our Hall coefficients missed their lab check, which was fixed beforehand for equal paths. In 15 nonmagnetic compounds at room temperature, two of them silicides and none an aluminide, the main method's differed from the measured ones by a median 59%, with one sign wrong, and 5 of 14 elements' signs were wrong too. For equal times the compounds' differed by 57%, with no sign wrong. With the phonons' own scattering they differed by 39%, with no sign wrong, in the 14 that gave a value. Most of the measurements are of films or were read off figures, and three doubtful ones were left out. Other studies of three of our worst misses, which we looked for only afterwards, differ from those used by up to tenfold and lie nearer to ours, so these figures may overstate our errors up to twofold."], "members": [{"member": "LaAu2 (P6/mmm)", "note": "Its lattice has imaginary harmonic phonons at 295 K in PBEsol, of up to 3.2i meV. Whether the real crystal keeps this structure wasn't calculated. In PBEsol the program warned that its phonons hadn't converged with their meshes. In r²SCAN its bands' parts of the mean Hall coefficient for equal paths nearly cancel, so unequal scattering could change even its sign.", "r²SCAN": 0.394, "PBEsol": 0.25, "LAK": 0.493, "HSE06": 0.199, "r²SCAN with spin–orbit coupling": 2.23}, {"member": "LaAu (Cmcm)", "note": "In HSE06 the program warned of a possible lower state, with a gap or unpaired spins, though true metals can get that warning too. None was searched for. The mean Hall coefficient's sign depends on the scattering: r²SCAN's for equal paths is the opposite of that for equal times and the phonons' own scattering in r²SCAN, PBEsol and RPBE, and so may be wrong. In r²SCAN its bands' parts of the mean Hall coefficient for equal paths nearly cancel, so unequal scattering could change even its sign.", "r²SCAN": -2.03, "PBEsol": -2.56, "LAK": -2.18, "HSE06": -3.07, "r²SCAN with spin–orbit coupling": -1.68}, {"member": "LaAu (Pnma)", "note": "In HSE06 the program warned of a possible lower state, with a gap or unpaired spins, though true metals can get that warning too. None was searched for. For a field along at least one axis, the Hall coefficient's sign depends on the scattering. In r²SCAN its bands' parts of the mean Hall coefficient for equal paths nearly cancel, so unequal scattering could change even its sign.", "r²SCAN": -1.05, "PBEsol": -1.76, "LAK": -1.43, "HSE06": -4.09, "r²SCAN with spin–orbit coupling": -2.95}, {"member": "La2Au (Pnma)", "note": "In HSE06 the program warned of a possible lower state, with a gap or unpaired spins, though true metals can get that warning too. None was searched for. For a field along at least one axis, the Hall coefficient's sign depends on the scattering. In r²SCAN its ρλ differs 2.2-fold between directions, so a polycrystal's Hall coefficient can lie far from this mean.", "r²SCAN": 2.85, "PBEsol": 2.18, "LAK": 2.82, "HSE06": 3.19, "r²SCAN with spin–orbit coupling": 4.86}], "agreement": {"margin": 0.05, "all methods": {"on_each_member's_sign": {"agree": 4, "disagree": 0}, "on_each_pair's_order": {"agree": 5, "disagree": 1}}, "PBEsol against r²SCAN": {"on_each_member's_sign": {"agree": 4, "disagree": 0}, "on_each_pair's_order": {"agree": 6, "disagree": 0}, "mean_difference": -0.514, "mean_absolute_difference_as_percent_of_the_mean_size": 32.5, "mean_absolute_difference_in_changes_between_members_as_percent_of_their_mean_size": 11.4}, "LAK against r²SCAN": {"on_each_member's_sign": {"agree": 4, "disagree": 0}, "on_each_pair's_order": {"agree": 6, "disagree": 0}, "mean_difference": -0.115, "mean_absolute_difference_as_percent_of_the_mean_size": 10.4, "mean_absolute_difference_in_changes_between_members_as_percent_of_their_mean_size": 9.7}, "HSE06 against r²SCAN": {"on_each_member's_sign": {"agree": 4, "disagree": 0}, "on_each_pair's_order": {"agree": 5, "disagree": 1}, "mean_difference": -0.984, "mean_absolute_difference_as_percent_of_the_mean_size": 73.0, "mean_absolute_difference_in_changes_between_members_as_percent_of_their_mean_size": 68.3}, "r²SCAN with spin–orbit coupling against r²SCAN": {"on_each_member's_sign": {"agree": 4, "disagree": 0}, "on_each_pair's_order": {"agree": 5, "disagree": 1}, "mean_difference": 0.574, "mean_absolute_difference_as_percent_of_the_mean_size": 96.4, "mean_absolute_difference_in_changes_between_members_as_percent_of_their_mean_size": 82.2}}}, {"quantity": "the mean weak-field Hall coefficient at 295 K, for the phonons' own scattering, in 1e-10 m³/C", "methods_and_checks": ["Plane-wave PAW DFT, on perfect crystals at zero pressure, some of which may really be disordered, or stable only at another pressure or temperature. The main method is r²SCAN. The linearised Boltzmann equation was solved at 295 K, at each functional's own 0 K lattice and without spin–orbit coupling, with harmonic phonons and their couplings from density-functional perturbation theory. It leaves out thermal expansion, anharmonicity, defects and all other scattering. The mean is a third of the Hall tensor's trace, and is negative for electrons. Our Hall coefficients missed their lab check, which was fixed beforehand for equal paths. In 15 nonmagnetic compounds at room temperature, two of them silicides and none an aluminide, the main method's differed from the measured ones by a median 59%, with one sign wrong, and 5 of 14 elements' signs were wrong too. For equal times the compounds' differed by 57%, with no sign wrong. With the phonons' own scattering they differed by 39%, with no sign wrong, in the 14 that gave a value. Most of the measurements are of films or were read off figures, and three doubtful ones were left out. Other studies of three of our worst misses, which we looked for only afterwards, differ from those used by up to tenfold and lie nearer to ours, so these figures may overstate our errors up to twofold."], "members": [{"member": "LaAu2 (P6/mmm)", "note": "Its lattice has imaginary harmonic phonons at 295 K in PBEsol, of up to 3.2i meV. Whether the real crystal keeps this structure wasn't calculated. In PBEsol the program warned that its phonons hadn't converged with their meshes. In r²SCAN and RPBE the program warned that its phonons hadn't converged with their meshes. There's no value in PBEsol.", "r²SCAN": 0.269, "RPBE": 0.322}, {"member": "LaAu (Cmcm)", "note": "In HSE06 the program warned of a possible lower state, with a gap or unpaired spins, though true metals can get that warning too. None was searched for.", "r²SCAN": -2.29, "PBEsol": -2.73, "RPBE": -3.13}], "agreement": {"margin": 0.05, "all methods": {"on_each_member's_sign": {"agree": 2, "disagree": 0}, "on_each_pair's_order": {"agree": 1, "disagree": 0}}, "RPBE against r²SCAN": {"on_each_member's_sign": {"agree": 2, "disagree": 0}, "on_each_pair's_order": {"agree": 1, "disagree": 0}, "mean_difference": -0.393, "mean_absolute_difference_as_percent_of_the_mean_size": 34.9, "mean_absolute_difference_in_changes_between_members_as_percent_of_their_mean_size": 34.9}}}, {"quantity": "the transverse magnetoresistance at 295 K, in 10 T and for a path of 10 nm, in %", "methods_and_checks": ["Plane-wave PAW DFT, on perfect crystals at zero pressure, some of which may really be disordered, or stable only at another pressure or temperature. The main method is r²SCAN. Every method takes the main one's 0 K lattice. The transport is semiclassical, and the scattering isn't calculated: all states are assumed to have equal paths. It's a mean over three axes at right angles, and has no lab check."], "members": [{"member": "LaAu2 (P6/mmm)", "note": "Its lattice has imaginary harmonic phonons at 295 K in PBEsol, of up to 3.2i meV. Whether the real crystal keeps this structure wasn't calculated. In PBEsol the program warned that its phonons hadn't converged with their meshes.", "r²SCAN": 1.0, "PBEsol": 1.0, "LAK": 1.1, "HSE06": 1.0, "r²SCAN with spin–orbit coupling": 0.98}, {"member": "LaAu (Cmcm)", "note": "In HSE06 the program warned of a possible lower state, with a gap or unpaired spins, though true metals can get that warning too. None was searched for.", "r²SCAN": 1.6, "PBEsol": 1.7, "LAK": 1.7, "HSE06": 1.6, "r²SCAN with spin–orbit coupling": 1.3}, {"member": "LaAu (Pnma)", "note": "In HSE06 the program warned of a possible lower state, with a gap or unpaired spins, though true metals can get that warning too. None was searched for.", "r²SCAN": 4.6, "PBEsol": 4.8, "LAK": 4.7, "HSE06": 5.0, "r²SCAN with spin–orbit coupling": 4.4}, {"member": "La2Au (Pnma)", "note": "In HSE06 the program warned of a possible lower state, with a gap or unpaired spins, though true metals can get that warning too. None was searched for.", "r²SCAN": 2.5, "PBEsol": 3.0, "LAK": 2.3, "HSE06": 2.1, "r²SCAN with spin–orbit coupling": 2.8}], "agreement": {"margin": 0.01, "all methods": {"on_each_member's_sign": {"agree": 4, "disagree": 0}, "on_each_pair's_order": {"agree": 6, "disagree": 0}}, "PBEsol against r²SCAN": {"on_each_member's_sign": {"agree": 4, "disagree": 0}, "on_each_pair's_order": {"agree": 6, "disagree": 0}, "mean_difference": 0.2, "mean_absolute_difference_as_percent_of_the_mean_size": 8.2, "mean_absolute_difference_in_changes_between_members_as_percent_of_their_mean_size": 13.7}, "LAK against r²SCAN": {"on_each_member's_sign": {"agree": 4, "disagree": 0}, "on_each_pair's_order": {"agree": 6, "disagree": 0}, "mean_difference": 0.025, "mean_absolute_difference_as_percent_of_the_mean_size": 5.2, "mean_absolute_difference_in_changes_between_members_as_percent_of_their_mean_size": 7.7}, "HSE06 against r²SCAN": {"on_each_member's_sign": {"agree": 4, "disagree": 0}, "on_each_pair's_order": {"agree": 6, "disagree": 0}, "mean_difference": 0.0, "mean_absolute_difference_as_percent_of_the_mean_size": 8.2, "mean_absolute_difference_in_changes_between_members_as_percent_of_their_mean_size": 20.5}, "r²SCAN with spin–orbit coupling against r²SCAN": {"on_each_member's_sign": {"agree": 4, "disagree": 0}, "on_each_pair's_order": {"agree": 6, "disagree": 0}, "mean_difference": -0.055, "mean_absolute_difference_as_percent_of_the_mean_size": 8.5, "mean_absolute_difference_in_changes_between_members_as_percent_of_their_mean_size": 16.9}}}]}